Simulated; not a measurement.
{"series": "Ions by the loss of Et from HfEt(NMe2)ₙ, in the gas", "what_changes": "the number of NMe2 ligands, n", "about": "These values are gathered from the members' own records, and the series may have further members that aren't given here. A pair of members is compared in the methods that have both. The methods disagree on it if two put it in opposite orders, each by more than any stated margin, and it's otherwise too close to tell if one is within that margin. Signs are counted likewise. A percentage is null where the mean size is within the margin. Agreement between methods doesn't show that they're right.", "quantities": [{"quantity": "the threshold at 0 K of dissociative attachment, with the electron on what is lost, in eV", "methods_and_checks": ["A threshold is the least energy that an electron has to bring for the parts at rest, with no barrier or resonance calculated, and a negative one means that the step gives out energy. Single points in PySCF, in a triple-zeta basis with diffuse functions (quadruple zeta for CCSD(T)), on ωB97X-D3(BJ) structures, with a shared spin–orbit shift and, unless the value is vertical, zero-point energy. A member may never have been made. Each ion has the lowest form that any start reached. Other isomers weren't searched for, and may lie lower. Thresholds of attachment aren't checked against measurements."], "members": [{"member": "e⁻ + HfEt → Hf + C2H5⁻", "note": "One determinant may give only part of the spin–orbit lowering of the free Hf, so thresholds that produce it may be too high.", "ωB97M-V": 2.95, "PBE0-D3(BJ)": 3.09, "r²SCAN-D4": 3.05, "B2GP-PLYP-D3(BJ)": 3.07, "CCSD(T)": 2.97}, {"member": "e⁻ + HfEt(NMe2) → Hf(NMe2) + C2H5⁻", "ωB97M-V": 3.01, "PBE0-D3(BJ)": 3.11, "r²SCAN-D4": 3.13, "B2GP-PLYP-D3(BJ)": 3.15, "CCSD(T)": 3.08}, {"member": "e⁻ + HfEt(NMe2)2 → Hf(NMe2)2 + C2H5⁻", "ωB97M-V": 2.89, "PBE0-D3(BJ)": 3.18, "r²SCAN-D4": 3.35, "B2GP-PLYP-D3(BJ)": 3.02}, {"member": "e⁻ + HfEt(NMe2)3 → Hf(NMe2)3 + C2H5⁻", "ωB97M-V": 3.54, "PBE0-D3(BJ)": 3.48, "r²SCAN-D4": 3.38, "B2GP-PLYP-D3(BJ)": 3.56}], "agreement": {"margin": 0.05, "all methods": {"on_each_member's_sign": {"agree": 4, "disagree": 0}, "on_each_pair's_order": {"agree": 2, "disagree": 2, "too_close_to_tell": 2}}, "PBE0-D3(BJ) against ωB97M-V": {"on_each_member's_sign": {"agree": 4, "disagree": 0}, "on_each_pair's_order": {"agree": 3, "disagree": 2, "too_close_to_tell": 1}, "mean_difference": 0.117, "mean_absolute_difference_as_percent_of_the_mean_size": 4.8, "mean_absolute_difference_in_changes_between_members_as_percent_of_their_mean_size": 54.2}, "r²SCAN-D4 against ωB97M-V": {"on_each_member's_sign": {"agree": 4, "disagree": 0}, "on_each_pair's_order": {"agree": 3, "disagree": 2, "too_close_to_tell": 1}, "mean_difference": 0.13, "mean_absolute_difference_as_percent_of_the_mean_size": 6.8, "mean_absolute_difference_in_changes_between_members_as_percent_of_their_mean_size": 93.5}, "B2GP-PLYP-D3(BJ) against ωB97M-V": {"on_each_member's_sign": {"agree": 4, "disagree": 0}, "on_each_pair's_order": {"agree": 5, "disagree": 0, "too_close_to_tell": 1}, "mean_difference": 0.102, "mean_absolute_difference_as_percent_of_the_mean_size": 3.3, "mean_absolute_difference_in_changes_between_members_as_percent_of_their_mean_size": 18.4}, "CCSD(T) against ωB97M-V": {"on_each_member's_sign": {"agree": 2, "disagree": 0}, "on_each_pair's_order": {"agree": 1, "disagree": 0}, "mean_difference": 0.045, "mean_absolute_difference_as_percent_of_the_mean_size": 1.5, "mean_absolute_difference_in_changes_between_members_as_percent_of_their_mean_size": 83.3}}}, {"quantity": "the threshold at 0 K of dissociative ionisation, in eV", "methods_and_checks": ["A threshold is the least energy that an electron has to bring for the parts at rest, with no barrier or resonance calculated, and a negative one means that the step gives out energy. Single points in PySCF, in a triple-zeta basis with diffuse functions (quadruple zeta for CCSD(T)), on ωB97X-D3(BJ) structures, with a shared spin–orbit shift and, unless the value is vertical, zero-point energy. A member may never have been made. Each ion has the lowest form that any start reached. Other isomers weren't searched for, and may lie lower. The check that follows covers only the members that are marked as within it. On 16 measured thresholds of dissociative ionisation (of halomethanes, three hydrides and three carbonyls), ωB97M-V is off by a mean of 0.25 eV (2.1%), which passes the limit of 3% that was set beforehand, as do its trends."], "members": [{"member": "e⁻ + HfEt → Hf⁺ + C2H5 + 2 e⁻", "note": "In ωB97M-V, Hf⁺ is a mixture of spins (⟨S²⟩ is 0.91, against 0.75 for a pure doublet), and no energy is corrected for that. One determinant may give only part of the spin–orbit lowering of the free Hf⁺, so thresholds that produce it may be too high.", "ωB97M-V": 9.16, "PBE0-D3(BJ)": 9.27, "r²SCAN-D4": 9.16, "B2GP-PLYP-D3(BJ)": 9.22, "CCSD(T)": 9.18}, {"member": "e⁻ + HfEt(NMe2) → Hf(NMe2)⁺ + C2H5 + 2 e⁻", "note": "In the reference determinant of CCSD(T), Hf(NMe2)⁺ is a mixture of spins (⟨S²⟩ is 0.42, against 0.00 for a pure singlet), which makes CCSD(T) less sure.", "ωB97M-V": 8.67, "PBE0-D3(BJ)": 8.62, "r²SCAN-D4": 8.57, "B2GP-PLYP-D3(BJ)": 8.62, "CCSD(T)": 8.78}, {"member": "e⁻ + HfEt(NMe2)2 → Hf(NMe2)2⁺ + C2H5 + 2 e⁻", "ωB97M-V": 8.52, "PBE0-D3(BJ)": 8.4, "r²SCAN-D4": 8.35, "B2GP-PLYP-D3(BJ)": 8.4}, {"member": "e⁻ + HfEt(NMe2)3 → Hf(NMe2)3⁺ + C2H5 + 2 e⁻", "ωB97M-V": 8.52, "PBE0-D3(BJ)": 8.33, "r²SCAN-D4": 8.19, "B2GP-PLYP-D3(BJ)": 8.39}], "agreement": {"margin": 0.05, "all methods": {"on_each_member's_sign": {"agree": 4, "disagree": 0}, "on_each_pair's_order": {"agree": 5, "disagree": 0, "too_close_to_tell": 1}}, "PBE0-D3(BJ) against ωB97M-V": {"on_each_member's_sign": {"agree": 4, "disagree": 0}, "on_each_pair's_order": {"agree": 5, "disagree": 0, "too_close_to_tell": 1}, "mean_difference": -0.0625, "mean_absolute_difference_as_percent_of_the_mean_size": 1.3, "mean_absolute_difference_in_changes_between_members_as_percent_of_their_mean_size": 46.9}, "r²SCAN-D4 against ωB97M-V": {"on_each_member's_sign": {"agree": 4, "disagree": 0}, "on_each_pair's_order": {"agree": 5, "disagree": 0, "too_close_to_tell": 1}, "mean_difference": -0.15, "mean_absolute_difference_as_percent_of_the_mean_size": 1.7, "mean_absolute_difference_in_changes_between_members_as_percent_of_their_mean_size": 51.2}, "B2GP-PLYP-D3(BJ) against ωB97M-V": {"on_each_member's_sign": {"agree": 4, "disagree": 0}, "on_each_pair's_order": {"agree": 5, "disagree": 0, "too_close_to_tell": 1}, "mean_difference": -0.06, "mean_absolute_difference_as_percent_of_the_mean_size": 1.0, "mean_absolute_difference_in_changes_between_members_as_percent_of_their_mean_size": 30.9}, "CCSD(T) against ωB97M-V": {"on_each_member's_sign": {"agree": 2, "disagree": 0}, "on_each_pair's_order": {"agree": 1, "disagree": 0}, "mean_difference": 0.065, "mean_absolute_difference_as_percent_of_the_mean_size": 0.7, "mean_absolute_difference_in_changes_between_members_as_percent_of_their_mean_size": 18.4}}}, {"quantity": "the threshold at 0 K of dissociative attachment, with the electron on what remains, in eV", "methods_and_checks": ["A threshold is the least energy that an electron has to bring for the parts at rest, with no barrier or resonance calculated, and a negative one means that the step gives out energy. Single points in PySCF, in a triple-zeta basis with diffuse functions (quadruple zeta for CCSD(T)), on ωB97X-D3(BJ) structures, with a shared spin–orbit shift and, unless the value is vertical, zero-point energy. A member may never have been made. Each ion has the lowest form that any start reached. Other isomers weren't searched for, and may lie lower. Thresholds of attachment aren't checked against measurements."], "members": [{"member": "e⁻ + HfEt(NMe2)2 → Hf(NMe2)2⁻ + C2H5", "ωB97M-V": 2.74, "PBE0-D3(BJ)": 2.7, "r²SCAN-D4": 2.66, "B2GP-PLYP-D3(BJ)": 2.74}, {"member": "e⁻ + HfEt(NMe2)3 → Hf(NMe2)3⁻ + C2H5", "ωB97M-V": 3.18, "PBE0-D3(BJ)": 2.99, "r²SCAN-D4": 2.86, "B2GP-PLYP-D3(BJ)": 3.01}], "agreement": {"margin": 0.05, "all methods": {"on_each_member's_sign": {"agree": 2, "disagree": 0}, "on_each_pair's_order": {"agree": 1, "disagree": 0}}, "PBE0-D3(BJ) against ωB97M-V": {"on_each_member's_sign": {"agree": 2, "disagree": 0}, "on_each_pair's_order": {"agree": 1, "disagree": 0}, "mean_difference": -0.115, "mean_absolute_difference_as_percent_of_the_mean_size": 3.9, "mean_absolute_difference_in_changes_between_members_as_percent_of_their_mean_size": 34.1}, "r²SCAN-D4 against ωB97M-V": {"on_each_member's_sign": {"agree": 2, "disagree": 0}, "on_each_pair's_order": {"agree": 1, "disagree": 0}, "mean_difference": -0.2, "mean_absolute_difference_as_percent_of_the_mean_size": 6.8, "mean_absolute_difference_in_changes_between_members_as_percent_of_their_mean_size": 54.5}, "B2GP-PLYP-D3(BJ) against ωB97M-V": {"on_each_member's_sign": {"agree": 2, "disagree": 0}, "on_each_pair's_order": {"agree": 1, "disagree": 0}, "mean_difference": -0.085, "mean_absolute_difference_as_percent_of_the_mean_size": 2.9, "mean_absolute_difference_in_changes_between_members_as_percent_of_their_mean_size": 38.6}}}]}